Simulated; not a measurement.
{"material": "amorphous SiO₂/largely crystalline HfO₂ with an oxide layer of 75% V and 25% W", "family": "dipole layers between amorphous silica and largely crystalline hafnia", "design": {"dopant": "W", "codopant": "V", "share": 75}, "added_cations_1e14_per_cm2": {"V": 5.44, "W": 1.81}, "method": "Learned potentials made this structure. NEP89 quenched the two films, and PET-MAD relaxed them, and then, with every mass set to 25 u, melted the middle of the stack at 5000 K, held it at 3200 K for 4.5 ps, cooled it to 1400 K in 9 ps and then to 100 K, and relaxed it. r²SCAN at 500 eV (PAW, Γ point, dipole correction) then relaxed it for up to 12 steps, towards 0.12 eV/Å. Atoms tagged 0 stayed where the potentials put them, and those tagged 2 moved as one body. The undoped stacks' and crystalline oxides' values were calculated beforehand in the DFT code, with the same PAW files. A threshold shift is the vacuum step of a blank, which is the same stack with a layer of HfO₂, less this stack's.", "check_against_measurements": "This method missed its check: for six elements, differences between mean shifts were 0.32 V off, where 0.25 was allowed and predicting no change gives 0.44. That supports a large change's direction, and not its size. The other quantities are unchecked. No measured shift was compared for V. No measured shift was compared for W.", "limits": "There is no silicon channel, gate metal or fixed charge, and the layer was put at the interface by hand. The potentials have no explicit long-range electrostatics. PET-MAD's energies favour large dipoles more than r²SCAN's do, so it probably exaggerates differences between layers. The slab's free faces can set its gap. The melt's height is fixed by an assumed volume for each oxide, which the added thickness mostly repeats.", "note": "This is one small glass. Its step scatters from glass to glass by 0.6 to 1.2 V, depending on the layer, so only the mean of many is a prediction. A state's shares are as the DFT code divides it among the atoms, and another division would give other shares.", "zero_of_the_shifts": "The blank only adds HfO₂ to HfO₂, which should shift nothing, yet its vacuum step lies 0.26 ± 0.05 V from that of the stack with no layer, for an unknown cause. So the zero of these shifts is unsure by about that much, and those from the blank were mostly more negative than the measured ones. This layer's mean shift is negative from the blank and positive from the stack with no layer, so the calculation doesn't show which way it moves a threshold.", "threshold_shift_of_all_cells_V": {"mean": -0.19, "standard_error": 0.072, "cells": 119, "mean_from_the_stack_with_no_layer": 0.081}, "r2SCAN": {"vacuum_step_hafnia_less_silica_eV": -0.956, "slab_gap_eV": 0.415, "highest_filled_state_shares": {"O": 0.22, "Si": 0.0, "Hf": 0.01, "V": 0.65, "W": 0.12}, "lowest_empty_state_shares": {"O": 0.32, "Si": 0.0, "Hf": 0.04, "V": 0.31, "W": 0.34}, "threshold_shift_V": -0.629, "largest_force_left_eV_per_angstrom": 0.115, "dopants": {"V": {"effective_coordination_number": 3.71, "oxygen_bond_angstrom": 1.723, "share_of_its_oxygens_on_Si": 0.05, "share_of_its_oxygens_on_Hf": 0.45}, "W": {"effective_coordination_number": 5.8, "oxygen_bond_angstrom": 1.915, "share_of_its_oxygens_on_Si": 0.08, "share_of_its_oxygens_on_Hf": 0.58}}, "Si_O_Si_bridges": 46, "oxygens_on_one_Si": 4, "O_O_bonds": 1}, "structure_from_the_learned_potentials": {"cell_angstrom": [10.5, 10.5, 30.0], "elements": "O O Si O O O O Si O O O Si O O O Si O Si Si O O O O O O O Si O Si Si O O O Si O O Si O Si O Si O O O O Si O O Si O Si O O O O Si O O Si O O Si Si O O Si Si O Si Si O O O Hf O Hf O Hf Hf Hf Hf Hf O O O O O Hf O O O O O O O Hf O Hf O Hf O Hf O O Hf O Hf O Hf O O O Hf O O O O Hf O O O O O Hf O Hf Hf O O O Hf O Hf O O O O Hf O Hf O O O O O V O W V O O V O O O O O W O O O O V V V O O O O O O O O", "tags": "01110110011110011111010011011001010100000110011000001100011110110000110111122212122222121112121122212221112212111122212212121121121111112222212111111111111111111111111111111", "positions_angstrom": [[8.967, 6.445, 8.145], [9.896, 9.85, 12.813], [0.836, 3.135, 13.25], [4.864, 6.772, 9.725], [9.405, 0.626, 8.031], [8.4, 6.029, 12.393], [9.263, 4.834, 10.255], [9.169, 3.607, 6.276], [5.308, 5.463, 5.317], [0.491, 7.702, 17.449], [7.642, 8.567, 12.431], [7.412, 7.144, 11.726], [3.603, 7.922, 11.71], [7.286, 8.563, 7.909], [1.901, 3.538, 7.558], [0.586, 0.191, 12.06], [8.734, 9.681, 10.063], [2.062, 4.388, 8.904], [9.545, 0.566, 9.613], [2.824, 9.509, 9.687], [4.008, 9.13, 7.398], [3.685, 4.622, 8.987], [6.119, 5.39, 7.75], [0.86, 5.498, 8.818], [4.464, 10.476, 11.429], [7.759, 0.826, 12.508], [3.455, 10.267, 8.393], [7.828, 3.461, 12.02], [3.218, 9.431, 11.261], [6.698, 5.622, 6.198], [3.082, 10.198, 5.236], [0.426, 0.431, 10.449], [2.336, 0.606, 7.569], [8.283, 9.903, 13.05], [7.866, 4.524, 5.851], [0.561, 1.624, 12.801], [9.377, 0.523, 6.404], [7.292, 7.122, 5.842], [1.704, 3.716, 5.955], [3.676, 7.601, 5.102], [1.979, 0.696, 5.975], [1.985, 9.899, 12.213], [5.906, 6.675, 12.092], [3.804, 6.419, 7.282], [4.608, 0.813, 8.916], [3.041, 3.776, 11.463], [6.308, 1.774, 10.589], [8.884, 2.026, 5.952], [8.414, 7.812, 8.819], [9.402, 3.874, 7.861], [4.685, 5.792, 8.473], [0.396, 0.261, 5.827], [1.822, 3.735, 10.37], [2.361, 3.522, 12.913], [2.661, 4.949, 5.392], [9.754, 5.168, 8.766], [0.123, 4.007, 5.594], [8.817, 1.833, 10.269], [7.665, 1.984, 11.386], [3.767, 5.223, 11.618], [7.643, 7.268, 10.148], [7.172, 8.71, 6.275], [8.956, 4.619, 11.813], [3.959, 2.523, 11.061], [8.358, 9.813, 5.906], [4.127, 9.036, 5.781], [3.829, 6.07, 5.699], [2.122, 2.226, 5.399], [4.5, 6.632, 11.304], [4.802, 1.272, 10.487], [5.762, 9.239, 5.609], [9.67, 8.737, 9.343], [0.482, 1.777, 20.631], [7.313, 3.284, 19.58], [0.09, 4.463, 17.336], [3.861, 9.413, 23.363], [0.36, 5.531, 24.843], [2.108, 1.576, 24.466], [3.892, 8.344, 19.531], [7.357, 4.169, 23.373], [5.63, 5.92, 20.857], [2.11, 6.828, 24.471], [9.099, 5.579, 22.891], [7.361, 7.976, 24.898], [9.097, 0.328, 22.88], [0.359, 7.974, 24.894], [3.873, 1.886, 21.079], [0.359, 4.165, 23.368], [7.474, 9.738, 21.101], [7.659, 9.797, 14.575], [5.645, 7.234, 19.248], [5.612, 8.298, 23.082], [8.634, 4.35, 15.29], [2.108, 5.578, 22.888], [7.329, 4.475, 21.246], [0.415, 8.377, 19.536], [7.357, 2.724, 24.896], [7.359, 9.414, 23.363], [9.106, 3.052, 23.079], [9.09, 5.951, 20.831], [9.108, 8.298, 23.079], [0.358, 9.414, 23.365], [7.354, 0.282, 24.837], [0.338, 4.483, 21.164], [7.263, 8.439, 19.528], [0.386, 9.745, 21.15], [9.105, 1.578, 24.465], [5.607, 3.052, 23.082], [2.173, 0.582, 20.713], [5.61, 5.58, 22.889], [5.556, 9.736, 19.32], [7.325, 8.869, 17.357], [0.174, 3.392, 19.31], [3.69, 10.146, 16.435], [3.86, 0.279, 24.836], [2.111, 3.049, 23.076], [0.359, 2.722, 24.889], [9.163, 0.676, 20.742], [5.606, 0.329, 22.878], [3.86, 7.973, 24.893], [8.976, 2.045, 19.081], [2.109, 8.299, 23.079], [2.123, 7.232, 19.364], [5.611, 6.828, 24.476], [3.79, 9.736, 21.165], [2.215, 0.832, 17.251], [5.607, 1.574, 24.466], [5.505, 4.441, 19.496], [3.834, 4.421, 21.211], [0.351, 0.281, 24.836], [5.626, 0.612, 20.762], [9.228, 8.113, 15.474], [2.076, 5.79, 20.806], [9.371, 10.026, 18.993], [0.36, 6.998, 21.056], [2.882, 1.715, 18.957], [7.356, 5.532, 24.853], [9.108, 6.829, 24.475], [3.856, 2.721, 24.895], [3.859, 4.165, 23.37], [2.106, 0.326, 22.883], [0.586, 1.988, 17.764], [3.859, 5.531, 24.845], [7.387, 1.747, 20.978], [3.818, 7.784, 17.427], [3.78, 8.545, 15.983], [8.603, 1.07, 16.565], [3.967, 3.237, 19.645], [9.754, 0.725, 17.582], [3.875, 6.964, 21.059], [2.194, 4.148, 19.443], [7.052, 4.678, 16.01], [2.137, 8.251, 15.274], [5.541, 2.073, 19.28], [9.072, 7.46, 19.332], [0.378, 6.141, 15.233], [7.123, 6.471, 15.926], [7.324, 8.333, 15.708], [4.068, 3.663, 17.754], [5.454, 8.369, 15.277], [2.986, 2.14, 15.911], [7.331, 7.036, 21.079], [3.869, 3.64, 16.056], [10.351, 4.562, 15.727], [0.458, 7.819, 15.844], [5.598, 4.025, 15.342], [0.625, 3.257, 14.87], [10.297, 4.19, 12.604], [2.095, 9.816, 19.05], [2.945, 4.874, 15.677], [9.007, 4.56, 19.375], [0.503, 10.274, 16.702], [7.16, 4.057, 17.515]]}, "structure_after_r2SCAN": {"cell_angstrom": [10.5, 10.5, 30.0], "elements": "O O Si O O O O Si O O O Si O O O Si O Si Si O O O O O O O Si O Si Si O O O Si O O Si O Si O Si O O O O Si O O Si O Si O O O O Si O O Si O O Si Si O O Si Si O Si Si O O O Hf O Hf O Hf Hf Hf Hf Hf O O O O O Hf O O O O O O O Hf O Hf O Hf O Hf O O Hf O Hf O Hf O O O Hf O O O O Hf O O O O O Hf O Hf Hf O O O Hf O Hf O O O O Hf O Hf O O O O O V O W V O O V O O O O O W O O O O V V V O O O O O O O O", "tags": "01110110011110011111010011011001010100000110011000001100011110110000110111122212122222121112121122212221112212111122212212121121121111112222212111111111111111111111111111111", "positions_angstrom": [[8.967, 6.445, 8.145], [10.004, 9.827, 12.728], [0.934, 3.144, 13.297], [4.891, 6.772, 9.713], [9.405, 0.626, 8.031], [8.464, 6.012, 12.385], [9.3, 4.812, 10.26], [9.169, 3.607, 6.276], [5.308, 5.463, 5.317], [0.99, 7.934, 17.697], [7.726, 8.559, 12.493], [7.484, 7.155, 11.765], [3.653, 7.918, 11.697], [7.286, 8.563, 7.909], [1.901, 3.538, 7.558], [0.671, 0.222, 12.044], [8.804, 9.662, 10.036], [2.064, 4.389, 8.905], [9.608, 0.557, 9.613], [2.857, 9.496, 9.688], [4.008, 9.13, 7.398], [3.688, 4.622, 8.964], [6.119, 5.39, 7.75], [0.86, 5.498, 8.818], [4.535, 10.462, 11.408], [7.844, 0.788, 12.532], [3.455, 10.267, 8.393], [7.892, 3.434, 12.03], [3.282, 9.429, 11.259], [6.698, 5.622, 6.198], [3.082, 10.198, 5.236], [0.507, 0.45, 10.42], [2.336, 0.606, 7.569], [8.417, 9.884, 13.101], [7.866, 4.524, 5.851], [0.625, 1.632, 12.825], [9.377, 0.523, 6.404], [7.292, 7.122, 5.842], [1.704, 3.716, 5.955], [3.676, 7.601, 5.102], [1.979, 0.696, 5.975], [2.073, 9.941, 12.204], [5.965, 6.682, 12.077], [3.804, 6.419, 7.282], [4.608, 0.813, 8.916], [3.105, 3.772, 11.434], [6.382, 1.723, 10.602], [8.884, 2.026, 5.952], [8.414, 7.812, 8.819], [9.402, 3.874, 7.861], [4.685, 5.792, 8.473], [0.396, 0.261, 5.827], [1.864, 3.722, 10.36], [2.446, 3.501, 12.868], [2.661, 4.949, 5.392], [9.754, 5.168, 8.766], [0.123, 4.007, 5.594], [8.879, 1.805, 10.292], [7.733, 1.947, 11.42], [3.825, 5.223, 11.585], [7.686, 7.303, 10.175], [7.172, 8.71, 6.275], [9.024, 4.594, 11.836], [4.04, 2.538, 11.006], [8.358, 9.813, 5.906], [4.127, 9.036, 5.781], [3.829, 6.07, 5.699], [2.122, 2.226, 5.399], [4.559, 6.634, 11.303], [4.867, 1.262, 10.479], [5.762, 9.239, 5.609], [9.705, 8.73, 9.272], [1.055, 2.078, 20.861], [7.883, 3.58, 19.797], [0.649, 4.604, 17.557], [4.438, 9.766, 23.587], [0.936, 5.885, 25.067], [2.685, 1.93, 24.69], [4.469, 8.63, 19.728], [7.933, 4.522, 23.597], [6.196, 6.23, 21.071], [2.686, 7.182, 24.695], [9.676, 5.932, 23.115], [7.938, 8.33, 25.121], [9.673, 0.681, 23.104], [0.935, 8.328, 25.117], [4.424, 2.214, 21.306], [0.935, 4.519, 23.592], [8.05, 10.059, 21.339], [8.04, 9.822, 14.669], [6.232, 7.534, 19.486], [6.188, 8.652, 23.306], [9.134, 4.639, 15.508], [2.684, 5.931, 23.111], [7.898, 4.803, 21.476], [0.98, 8.66, 19.748], [7.933, 3.077, 25.119], [7.935, 9.768, 23.587], [9.682, 3.406, 23.303], [9.655, 6.259, 21.05], [9.684, 8.652, 23.303], [0.934, 9.767, 23.588], [7.93, 0.635, 25.061], [0.894, 4.804, 21.4], [7.837, 8.745, 19.754], [0.952, 10.049, 21.384], [9.681, 1.931, 24.689], [6.184, 3.405, 23.305], [2.75, 0.901, 20.921], [6.187, 5.934, 23.113], [6.127, 10.042, 19.561], [7.855, 9.032, 17.603], [0.727, 3.682, 19.486], [4.185, 10.323, 16.656], [4.437, 0.632, 25.06], [2.687, 3.402, 23.3], [0.936, 3.075, 25.112], [9.737, 0.988, 20.954], [6.182, 0.682, 23.101], [4.436, 8.326, 25.117], [9.537, 2.33, 19.314], [2.686, 8.652, 23.303], [2.681, 7.516, 19.599], [6.187, 7.181, 24.7], [4.357, 10.059, 21.394], [2.789, 1.029, 17.471], [6.183, 1.928, 24.69], [6.071, 4.749, 19.712], [4.415, 4.753, 21.434], [0.927, 0.634, 25.06], [6.187, 0.937, 20.974], [9.678, 8.213, 15.732], [2.641, 6.09, 21.026], [9.914, 10.302, 19.227], [0.929, 7.308, 21.291], [3.492, 1.965, 19.16], [7.932, 5.885, 25.077], [9.684, 7.182, 24.699], [4.432, 3.074, 25.119], [4.436, 4.518, 23.594], [2.682, 0.679, 23.107], [1.153, 2.172, 18.039], [4.435, 5.884, 25.069], [7.954, 2.059, 21.216], [4.382, 7.987, 17.713], [4.307, 8.689, 16.216], [9.162, 1.31, 16.779], [4.53, 3.551, 19.822], [10.323, 0.949, 17.787], [4.446, 7.287, 21.28], [2.738, 4.421, 19.706], [7.548, 4.801, 16.246], [2.715, 8.337, 15.501], [6.117, 2.375, 19.503], [9.635, 7.749, 19.584], [0.831, 6.292, 15.486], [7.544, 6.596, 16.174], [7.845, 8.422, 15.965], [4.555, 3.999, 17.985], [5.915, 8.532, 15.501], [3.531, 2.359, 16.152], [7.898, 7.357, 21.327], [4.418, 3.846, 16.243], [10.864, 4.682, 15.919], [0.987, 7.975, 16.075], [6.117, 4.046, 15.55], [0.916, 3.325, 14.909], [10.36, 4.162, 12.627], [2.649, 10.099, 19.278], [3.509, 5.041, 15.726], [9.574, 4.862, 19.612], [1.041, 10.498, 16.912], [7.729, 4.218, 17.772]]}, "run_times": ["melt and quench of 2 cells with the learned potential PET-MAD, 64 runs (173 atoms): 3,516 to 6,441 s each on 4 vCPUs (AMD EPYC).", "r²SCAN relaxation, 128 runs (173 atoms): 107 to 1,546 s each on 16 vCPUs (AMD EPYC, Intel Xeon).", "HSE06 single point, 4 runs (173 atoms): 647 to 3,188 s each on 16 vCPUs (AMD EPYC, Intel Xeon)."]}